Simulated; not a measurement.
{"formula": "CaMgCu", "space_group": "P-62m", "property": "electric field gradients and quadrupole couplings", "method": {"name": "r²SCAN", "program": "dft", "known_error": "In our tests on 74 crystals, 83 quadrupole couplings of various elements lay typically 10% from the measured ones, and within 25% four times in five, though small ones can be far off."}, "notes": ["The gradients are for atoms at rest. Vzz is the tensor's principal value of largest size. A coupling is the size of eQVzz/h, for the isotope's tabulated quadrupole moment Q (Stone, IAEA, INDC(NDS)-0833, 2021). A site's number counts its element's sites in the structure's order."], "caution": "Some of these results are doubtful; see the notes after them.", "values": {"sites": {"Ca": {"Vzz_1e21_V_per_m2": -0.64, "asymmetry": 0.3, "isotope": "43Ca", "quadrupole_coupling_size_MHz": 0.627, "highest_NQR_line_MHz": 0.133}, "Mg": {"Vzz_1e21_V_per_m2": -0.52, "asymmetry": 0.69, "isotope": "25Mg", "quadrupole_coupling_size_MHz": 2.5, "highest_NQR_line_MHz": 0.695}, "Cu1": {"Vzz_1e21_V_per_m2": -0.29, "asymmetry": 0.0, "Vzz_axis": "along c", "isotope": "63Cu", "quadrupole_coupling_size_MHz": 1.54, "highest_NQR_line_MHz": 0.772}, "Cu2": {"Vzz_1e21_V_per_m2": 2.69, "asymmetry": 0.0, "Vzz_axis": "along c", "isotope": "63Cu", "quadrupole_coupling_size_MHz": 14.3, "highest_NQR_line_MHz": 7.17}}}, "structure": {"cell": {"a": 7.489, "c": 4.198}, "sites": [["Ca", "3f", 0.4116, 0, 0], ["Mg", "3g", 0.758, 0, 0.5], ["Cu", "1a", 0, 0, 0], ["Cu", "2d", "1/3", "2/3", 0.5]], "relaxed_in": "r²SCAN", "starting_structure": "a calculated one from the Alexandria database"}, "ground_state": {"method": "r²SCAN", "program": "dft", "energy_above_hull_meV_per_atom": 28, "magnetic_order": "none"}, "notes_on_the_results": {"notes": ["At Cu1, a coarser mesh of k-points changes the gradient by 23%.", "By Löwdin's projections, Cu1's d orbitals hold 9.84 electrons, and dxy + dx²−y² − (dxz + dyz)/2 − dz² is 0.00, with z along the axis of Vzz; Cu2's d orbitals hold 9.81 electrons, and dxy + dx²−y² − (dxz + dyz)/2 − dz² is 0.00, with z along the axis of Vzz. These counts move charge from anions to cations, so they compare only between sites with like neighbours, and to about 0.03 electron. A positive imbalance makes Vzz more positive, but uneven p orbitals, which aren't counted, often outweigh it.", "At Ca and Mg, a coarser mesh of k-points may change the gradient by up to a quarter, or by 0.04 × 10²¹ V/m² where it is small.", "The remaining notes are on the crystal's structure and ground state.", "Another structure of this formula, one from Alexandria in space group Pnma, lies 10 meV per atom below the crystal."]}, "run_times": {"this_property": ["r²SCAN single point with electric field gradients (9 atoms, 2,420 k-points): 22 s on 16 vCPUs (AMD EPYC).", "r²SCAN single point with electric field gradients (9 atoms, 1,215 k-points): 45 s on 4 vCPUs (AMD EPYC).", "r²SCAN single point (9 atoms, 588 k-points): 35 s on 4 vCPUs (AMD EPYC).", "Together these used 11 vCPU-minutes."]}}